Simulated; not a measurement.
{"formula": "SrCu3Ti4O12", "space_group": "Im-3", "property": "relaxed structure and formation energy", "method": {"name": "r²SCAN+U (U = 3 eV on Cu and 1.4 eV on Ti)", "program": "dft", "known_error": "On oxides, oxysalts and halides of mono- and divalent Cu in our tests, each left out of the fit of its elements' energies, it missed measured formation enthalpies by 0.02 eV per atom on average. Its competing phases and elements may have used one too. Put on one zero, their energies agreed within 0.13 meV per atom in nine of ten, but about one magnetic run in fifty ended in another state."}, "notes": ["A learned potential took the relaxation's first steps, and DFT finished it. No distortion of lower symmetry was looked for, except any that an order of spins or orbitals brings, so the crystal may be unstable against one.", "The hull is built from a list of measured and predicted phases of these elements, in the same method. Most of those were relaxed by a learned potential and then loosely by DFT, which in a few left the potential's cell as it was.", "The energies of the metals with a U, and of O₂, F₂ and Cl₂, each have a shift that is fitted to measured formation enthalpies.", "The formation energy is relative to fcc Sr (ferromagnetic in r²SCAN, unlike the real metal; the moments lower that metal by about 8 meV per Sr atom), Cu's fitted energy, Ti's fitted energy and O₂'s fitted energy.", "Our list of phases has no other structure of this formula, so none was compared.", "The relaxed crystal is itself among the listed phases, one from the Materials Project.", "Its gap is called direct or indirect in the zone of the magnetic cell, which is twice as large as the crystal's primitive cell and folds its bands.", "In our tests on ten oxides and oxychlorides of divalent Cu, the gap in r²SCAN with a U missed measured ones by 0.4 eV on average, and was from 1.0 too narrow to 0.4 too wide.", "r²SCAN+U can choose the wrong magnetic order, or give one to a crystal that really has none."], "caution": "Some of these results are doubtful; see the notes after them.", "values": {"formation_energy_eV_per_atom": -2.584, "energy_above_hull_meV_per_atom": 10, "band_gap_eV": 1.91, "gap_is_direct": false, "least_direct_gap_eV": 2.0, "density_g_per_cm3": 5.34, "volume_Å3_per_atom": 10.28, "magnetic_order": "antiferromagnetic", "kind_of_order_is_decided_in_this_method": true, "net_moment_μB_per_formula_unit": 0.0, "dimensions_of_bonding": 3, "is_polar": false, "nearest_neighbours_Å": {"Ti–O": 1.97, "Cu–O": 1.98, "Sr–O": 2.64}, "neighbours": {"Sr": "12 O at 2.64 Å [SrO₁₂ icosahedron]", "Cu": "8 O (4 at 1.98 and 4 at 2.78 Å) [CuO₄ square, angles 86 to 94°; 4 more O at 3.28 Å]", "Ti": "6 O at 1.97 Å [TiO₆ octahedron]", "O": "2 Ti at 1.97 Å, 2 Cu at 1.98 and 2.78 Å and 1 Sr at 2.64 Å"}, "shortest_distances_of_other_pairs_Å": {"Sr–Ti": 3.22, "Cu–Ti": 3.22, "Sr–Cu": 3.72, "Cu–Cu": 3.72, "Ti–Ti": 3.72}, "lowest_mixture_of_other_formulas": [{"formula": "TiO2", "space_group": "I4_1/amd", "share_of_atoms": 0.45, "formation_energy_eV_per_atom": -3.301, "structure_is_from": "the Materials Project"}, {"formula": "CuO", "space_group": "C2/c", "share_of_atoms": 0.3, "formation_energy_eV_per_atom": -0.813, "structure_is_from": "the Materials Project"}, {"formula": "SrTiO3", "space_group": "I4/mcm", "share_of_atoms": 0.25, "formation_energy_eV_per_atom": -3.459, "structure_is_from": "the Materials Project"}], "energy_above_that_mixture_meV_per_atom": 10}, "structure": {"cell": {"a": 7.437}, "sites": [["Sr", "2a", 0, 0, 0], ["Cu", "6b", 0, 0.5, 0.5], ["Ti", "8c", 0.25, 0.25, 0.25], ["O", "24g", 0, 0.1805, 0.3049]], "relaxed_in": "r²SCAN+U (U = 3 eV on Cu and 1.4 eV on Ti)", "before_relaxation": {"source": "a calculated one from the Materials Project", "space_group": "Im-3", "cell": {"a": 7.5}, "sites": [["Sr", "2a", 0, 0, 0], ["Cu", "6b", 0, 0.5, 0.5], ["Ti", "8c", 0.25, 0.25, 0.25], ["O", "24g", 0, 0.1794, 0.305]]}}, "notes_on_the_results": {"notes": ["Through its 12 O, Sr shares faces with 8 Ti, edges with 6 Cu, and corners with 12 Cu. Through its 8 O, Cu shares edges with 2 Sr, 4 Cu and 8 Ti, and corners with 4 Sr. Through its 6 O, Ti shares faces with 2 Sr, edges with 6 Cu, and corners with 6 Ti (Ti–O–Ti 141°).", "The TiO₂ in the mixture lies 8 meV per atom below its usual form, which is in space group P4_2/mnm (COD 9001681).", "Occupations of the d shells' natural orbitals, out of 1 for each spin, with U = 3 eV on Cu and 1.4 eV on Ti: Cu, majority 1.00 × 3, 0.99 × 2 and minority 1.00 × 3, 0.98, 0.34; Ti, 0.29 × 2, 0.19, 0.15 × 2 in both spins.", "The electrons with a U may settle in several states, and this is the lowest that a search found in this cell."]}, "run_times": {"relaxation_and_ground_state": ["The learned potential PET-MAD, first guess at the structure, which DFT may not use (20 atoms): 11 s on 4 vCPUs (Intel Xeon).", "r²SCAN+U single point, 10 runs: from 8 s (20 atoms, 4×4×4 k-mesh, light settings) to 24 s (20 atoms, 6×6×6 k-mesh, spin-polarised) on 4 vCPUs (AMD EPYC), summing to 2.8 min.", "r²SCAN+U single point, 2 runs (40 atoms, spin-polarised): 13 s (3×3×3 k-mesh, light settings) and 24 s (108 k-points) on 16 vCPUs (AMD EPYC).", "r²SCAN+U search for the lowest filling of the orbitals, 2 runs (spin-polarised, light settings): 12 s (20 atoms, 3×3×3 k-mesh) and 27 s (40 atoms, 2×2×2 k-mesh) on 4 vCPUs (AMD EPYC).", "r²SCAN+U relaxation (20 atoms, 4×4×4 k-mesh, spin-polarised, 5 steps): 12 s on 16 vCPUs (AMD EPYC).", "r²SCAN+U single point with band energies, 2 runs (40 atoms, 108 k-points, spin-polarised): 23 s (bands at 10 k-points) and 26 s (bands at 17 k-points) on 16 vCPUs (AMD EPYC).", "Together these used 41 vCPU-minutes."]}}